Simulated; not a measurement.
{"formula": "CdS", "space_group": "P6_3mc", "property": "the band gap in LAK, TASK, mTASK or HLE17, semilocal stand-ins for a hybrid", "method": {"name": "a meta-GGA made for gaps, starting from the crystal as relaxed in r²SCAN+rVV10", "program": "VASP 6.6.1", "settings": {"functional": "mTASK"}, "run_in": "mTASK", "in_general": "Each meta-GGA is self-consistent on the ground state's structure and magnetic order, without spin–orbit coupling. In our tests against measured gaps, mean errors for s–p semiconductors and wide-gap insulators were: TASK +0.1 and −0.5 eV, mTASK +0.4 and +0.5, LAK −0.2 and −2.4, HLE17 −0.3 and −1.7, and r²SCAN −0.6 and −2.5. All were low for oxides with empty d shells, and TASK averaged −0.7 in oxides and fluorides. VASP gives the levels, and our own scripts find the band edges. Any check in GPAW calls Libxc through a wrapper of our own for LAK and HLE17, and makes some of its PAW files afresh."}, "values": {"band_gap_in_mTASK_in_eV": 3.16, "excess_of_the_least_direct_gap_over_the_band_gap_in_mTASK_in_eV": 0}, "structure": {"cell": {"a": 4.146, "c": 6.731}, "sites": [["Cd", "2b", "1/3", "2/3", 0], ["S", "2b", "1/3", "2/3", 0.3773]], "relaxed_in": "r²SCAN+rVV10", "starting_structure": "a measured one from the Crystallography Open Database"}, "notes_on_the_results": {"notes": ["Band gap in mTASK, by VASP, on the structure that r²SCAN+rVV10 gave: 3.16 eV, direct, at Γ.", "Band gap in r²SCAN+rVV10 itself, by our DFT code in the ground state: 1.61 eV, direct, at Γ."]}, "run_times": {"this_calculation": ["VASP, mTASK ground state and band-edge search (4 atoms, 144 k-points): 1.8 min on 16 vCPUs (Intel Xeon)."]}}